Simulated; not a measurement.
{"step": "MoO2(C2H5)Br* + H* → MoO2Br* + C2H6*", "face": "Mo(110)", "about": "Part of a network of reactions for the thermal atomic layer deposition of Mo on itself. The slab was cut from the crystal at rev-vdW-DF2's lattice (a = 3.149 Å), and is 6.7 Å thick, with its lowest 50% of atoms held. In rev-vdW-DF2's tests of this slab with Cl, CO and an adatom, a finer k-mesh than the energies' moved an energy of adsorption by up to 0.03 eV (1.5%), a wider cell (where the site was the same) by 0.02 eV (0.8%), and more held layers by 0.02 eV (0.9%), where the percentages are of those energies' mean size. ", "method": "Plane-wave PAW DFT in our DFT code. rev-vdW-DF2 made the structures and vibrations, from starts that learned potentials proposed, and r²SCAN+rVV10, optB88-vdW and RPBE are single points on those structures. optB88-vdW is close kin to rev-vdW-DF2, so their agreement shows little, and RPBE has no dispersion, so it binds large fragments too weakly. A star marks what is adsorbed. Each fragment is alone in its cell on a clean face, where a film that grows is crowded and rough. Energies are electronic, with no zero-point energy unless they say so. The slab is Mo64, with its lowest 32 atoms held, in a cell of 1.12 nm² by 27.5 Å, with a dipole correction. Its k-mesh is 2×2 shifted for structures and 3×3 for energies, which are extrapolated from a Gaussian smearing of 0.2 eV. Each energy had a search for lower electronic states. rev-vdW-DF2's also tested for a magnet, and the other methods have spin only where it found one. Wavenumbers are with the slab held still, so by the reduced mass the stretch of a bond to one of its atoms is too low, by up to about half where that atom is much the lighter. Reactants and products are each at their lowest found, and apart, from runs that aren't among those timed here. Atoms count as bonded within 1.22 times the sum of their covalent radii plus 0.1 Å, and hollows of different stacking aren't told apart.", "search": "The learned potential PET-MAD began 36 scans and 80 guesses with the bonds half made, and refined the lowest, which it also tried at 24 other places. Another learned potential climbed from 32 copies of the lowest tops. DFT tried 1 of the lowest paths, and a lower one may exist. Moves between sites and conformers are taken to be faster than the step. One calculator jumped between all these structures, which is the likely cause of any warning on its trajectory's energy.", "known_errors": ["Against 15 barriers of small molecules on Ru, Rh, Ir and NiAl, derived from measurements (three are those of functionals that match molecular beams, one of them RPBE), the mean absolute error was 0.41 eV (46% of the mean size) in rev-vdW-DF2, 0.50 (55%) in r²SCAN+rVV10, 0.35 (39%) in optB88-vdW and 0.16 (18%) in RPBE. On average rev-vdW-DF2 put the 7 from the gas 0.56 eV (77%) too low, the 5 splittings on the surface 0.29 eV (31%) too low and the 3 recombinations 0.28 eV (22%) too high. In rev-vdW-DF2, 29 differences between them of over 0.2 eV (0.87 on average) were 58% off, and 86% had the right sign. So rev-vdW-DF2 missed our pass mark (0.2 eV and 25%, with differences under 50% off and 85% right in sign). RPBE met it. Trends between faces are barely tested. No measured case had a halogen, a precursor or a large ligand, or was on Mo or a silicide.", "In all 26 whole reactions that were checked against tabulated enthalpies (of metal halides, carbonyls and RuO₄), all four methods put the way from the gaseous precursor to the film too far uphill, by a mean 1.6 to 1.9 eV a molecule (47% to 57% of the mean size). Their spread doesn't show this error, and how it's shared among the steps is unknown.", "A random 162 steps were searched again on PET-MAD alone, about three times as hard and from another seed. In rev-vdW-DF2 its top was over 0.1 eV lower (about 14% of a typical barrier) in 24, and that much higher in 11. Only 10 of the lower ones were converged saddles that lead to the products, and those were at most 0.5 eV lower.", "As a test of the program alone, VASP made r²SCAN+rVV10 single points on the same structures for 1099 steps of smaller fragments without spin. Its barriers differed from our DFT code's by a mean 0.004 eV (0.6% of their mean size), and by at most 0.03."], "outcome": "The top is a saddle that was converged on DFT's forces, with a negative curvature along its mode. DFT relaxations from its two sides gave the structures before and after it. Those could stop at 0.05 eV/Å, so either may be a shelf and no true minimum. It's the highest point of a path of several stages, not all of which DFT followed.", "top_above_the_reactants_eV": {"r²SCAN+rVV10": 1.53, "optB88-vdW": 1.39, "RPBE": 1.38}, "reaction_energy_eV": {"rev-vdW-DF2": 0.53, "r²SCAN+rVV10": 0.67, "optB88-vdW": 0.37, "RPBE": 0.07, "range": "0.60 eV, 146% of their mean size (0.30 eV without RPBE)", "signs": "agree"}, "rates": {"about": "By transition-state theory, at kT/h over the highest in free energy of the top and the two sides, with no tunnelling, diffusion or count of equivalent paths. Where two fragments meet, a constant is per site, and is to be multiplied by both coverages. The adsorbate's atoms vibrate harmonically on a rigid slab, with imaginary modes and those under 50 cm⁻¹ raised to that, which understates the entropy of what is loosely bound.", "°C": [200, 300, 400], "forward": {"rev-vdW-DF2_zero_point_change_to_the_top_eV": -0.01, "rev-vdW-DF2_prefactor_over_the_top_at_300_°C_per_s": "1.7e+13", "log10_rate_constant_per_s": {"rev-vdW-DF2": [-1.6, 1.0, 2.9], "r²SCAN+rVV10": [-3.0, -0.1, 1.9], "optB88-vdW": [-1.5, 1.2, 3.0], "RPBE": [1.2, 3.0], "range_without_RPBE": [1.5, 1.3, 1.1]}}, "backward": {"rev-vdW-DF2_zero_point_change_to_the_top_eV": -0.13, "rev-vdW-DF2_prefactor_over_the_top_at_300_°C_per_s": "5.9e+10", "log10_rate_constant_per_s": {"rev-vdW-DF2": [2.9, 4.3, 5.2], "r²SCAN+rVV10": [3.1, 4.4, 5.3], "optB88-vdW": [3.0, 4.1], "RPBE": [-1.8, 0.4, 1.9], "range_without_RPBE": [1.7, 1.2]}}}, "in_rev-vdW-DF2": {"apart": {"MoO2(C2H5)Br*": "Mo to 4 Mo; Br to 3 Mo; C to 1 Mo; O to 3 Mo (×2)", "H*": "H to 3 Mo", "MoO2Br*": "Mo to 4 Mo; Br to 1 Mo; O to 3 Mo (×2)", "C2H6*": "no bond to the slab"}, "along_the_path": {"before": {"eV_against_the_top_on_the_structures_mesh": -0.74, "parting_Mo1–C3_Å": 2.4, "forming_C3–H12_Å": 2.3, "bonded": "Mo to 4 Mo; Br to 3 Mo; C to 1 Mo; O to 3 Mo (×2); H to 3 Mo"}, "top": {"eV_against_the_top_on_the_structures_mesh": 0.0, "parting_Mo1–C3_Å": 2.62, "forming_C3–H12_Å": 1.39, "bonded": "Mo to 4 Mo; Br to 2 Mo; C to 1 Mo; O to 3 Mo (×2); H to 1 Mo"}, "after": {"eV_against_the_top_on_the_structures_mesh": -0.97, "parting_Mo1–C3_Å": 2.53, "forming_C3–H12_Å": 1.15, "bonded": "Mo to 4 Mo; Br to 2 Mo; O to 3 Mo (×2)"}}, "at_the_top": {"bonds_to_the_slab_Å": {"Mo1–Mo(s)": [2.5, 2.56, 2.68, 2.96], "Br2–Mo(s)": [2.79, 2.86], "C3–Mo(s)": [2.5], "O10–Mo(s)": [2.1, 2.11, 2.19], "O11–Mo(s)": [2.11, 2.12, 2.25], "H12–Mo(s)": [1.85]}, "own_bonds_Å": {"Mo1–Br2": 2.66, "Mo1–C3": 2.62, "Mo1–H5": 1.93, "C3–H5": 1.16, "C3–C6": 1.52, "Mo1–O10": 2.15, "Mo1–O11": 2.09, "C3–H12": 1.39}, "bader_charge_e": -2.25, "bader_charges_e": {"Mo1": 0.81, "Br2": -0.53, "C3": -0.21, "C6": 0.03, "O10": -1.1, "O11": -1.11}, "work_function_eV": {"clean": 4.84, "with_it": 4.1}, "d_band_centre_of_the_bonded_atoms_when_clean_eV": -0.21, "largest_move_of_a_slab_atom_Å": 0.29, "wavenumbers_cm-1": "881i 15 79 87 98 112 135 189 207 216 227 273 316 329 361 406 426 455 467 565 640 953 985 1012 1135 1211 1355 1422 1439 1474 1639 2309 2910 2930 2988 3022", "structure_Å": "Mo1 0.00 0.00 1.90; Br2 -0.07 2.60 2.48; C3 2.42 -0.62 2.67; H4 3.14 0.13 3.04; H5 1.48 -0.12 3.13; C6 2.64 -1.95 3.39; H7 1.89 -2.70 3.11; H8 2.61 -1.82 4.48; H9 3.63 -2.35 3.12; O10 0.27 -2.08 1.44; O11 -2.02 -0.19 1.43; H12 3.12 -0.49 1.49; Mo(s) -0.93 -1.23 -0.07; Mo(s) -1.85 1.43 0.09; Mo(s) 1.85 -1.09 0.29; Mo(s) 0.99 1.49 0.07; Mo(s) -0.01 4.00 0.07; Mo(s) 0.08 -3.69 0.09; Mo(s) -3.60 -1.09 0.09"}}, "run_times": ["a search for a fragment's poses with the learned potential PET-MAD (75 atoms): 594 s on 16 vCPUs (AMD EPYC).", "a search for a step's saddles with the learned potential PET-MAD (76 atoms): 2,532 s on 16 vCPUs (AMD EPYC).", "rev-vdW-DF2 search for a saddle and its ends in our DFT code, with the learned potential PET-MAD choosing the steps (76 atoms): 2,823 s on 16 vCPUs (Intel Xeon).", "rev-vdW-DF2 relaxation of a slab in our DFT code (64 atoms): 29 s on 16 vCPUs (AMD EPYC).", "rev-vdW-DF2 single point on a slab in our DFT code, with a search for lower electronic states, 3 runs (64 to 76 atoms): 26 to 2,540 s each on 16 vCPUs (AMD EPYC, Intel Xeon).", "r²SCAN+rVV10 single point on a slab in our DFT code, with a search for lower electronic states, 2 runs (64 to 76 atoms): 130 to 432 s each on 16 vCPUs (AMD EPYC, Intel Xeon).", "optB88-vdW single point on a slab in our DFT code, with a search for lower electronic states, 2 runs (64 to 76 atoms): 58 to 62 s each on 16 vCPUs (AMD EPYC).", "RPBE single point on a slab in our DFT code, with a search for lower electronic states, 2 runs (64 to 76 atoms): 35 to 48 s each on 16 vCPUs (AMD EPYC).", "searches for saddles and their ends with a learned potential, and not DFT (76 atoms): 17 s on one shared H100.", "rev-vdW-DF2 force constants of an adsorbate by finite differences in our DFT code, 2 runs (76 atoms): 640 to 700 s each on 16 vCPUs (AMD EPYC)."]}